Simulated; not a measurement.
{"formula": "BaBiO3", "space_group": "P2_1/c", "property": "point defect", "of": {"defect": "N on O's site", "site": ["O", "4e", 0.1871, 0.2455, 0.461]}, "method": {"name": "r²SCAN supercell at one k-point, searched from several starting structures in PBEsol, corrected for its size, and set against HSE06's band edges", "program": "VASP 6.6.1, with our DFT code for the band edges and the permittivity, and pydefect 0.10.1 for the correction", "known_error": "Twenty-four acceptors' levels were 0.26 eV from measured ones on average, and mostly too deep; formation energies were 0.5 eV off for Schottky and Frenkel pairs, nearly all in halides, and a like calculation of neutral oxygen vacancies was 0.8 eV off."}, "notes": ["N₂ and O₂ are taken as no richer than at 1000 K and 1 bar, and all else is at 0 K.", "Only the nearest neighbours are listed, so longer bonds may be left out."], "caution": "Some of these results are doubtful; see the notes after them.", "structure": {"cell": {"a": 6.2, "b": 6.154, "c": 10.645, "beta": 125.31}, "sites": [["Ba", "4e", 0.243, 0.0103, 0.7491], ["Bi", "2a", 0, 0, 0], ["Bi", "2d", 0.5, 0, 0.5], ["O", "4e", 0.1871, 0.2455, 0.461], ["O", "4e", 0.2127, 0.7295, 0.4616], ["O", "4e", 0.3103, 0.0071, 0.2395]], "relaxed_in": "r²SCAN", "starting_structure": "a measured one from the Crystallography Open Database"}, "values": {"host_band_gap_eV": 0.7, "stable_charges": [1, -1], "further_charges_may_be_stable": true, "transition_levels": [{"charges": "+1/-1", "above_valence_band_eV": 0.53, "below_conduction_band_eV": 0.18}], "formation_energy_with_fermi_level_at_valence_band_top_eV": {"+1": 3.94, "-1": 4.99}, "formation_energy_with_fermi_level_in_mid_gap_eV": 4.29, "growth_for_these_energies": {"favours_the_defect": "most", "chemical_potentials_from_elements_at_0_K_eV": {"N": -1.03, "O": -1.13}, "in_equilibrium_with": ["N₂ gas at 1000 K and 1 bar", "solid Ba₂Bi₂O₅ from the Materials Project"]}}, "ground_state": {"method": "r²SCAN", "program": "our DFT code", "energy_above_hull_meV_per_atom": 0, "magnetic_order": "none"}, "notes_on_the_results": {"notes": ["Charges from +1 to −1 were calculated, in a supercell of 80 atoms whose images lie 12.3 Å apart. There, at one mean-value k-point, away from Γ, VASP relaxed ten defect structures with PBEsol, and then, with r²SCAN, the best at each charge that the defect held. A relaxation stops, often at its first step in the second functional, once it is predicted to gain under 4 meV more in the first or 8 meV in the second, and that gain is counted. One that runs out of steps may have up to 50 meV left. The size correction (after Kumagai and Oba) uses a static permittivity of 31 to 39 by axis. Of three sites it is on the one that is lowest at a charge of −1, by 0.01 and 0.01 eV in PBEsol. Its other charges were started only there, and on another site its levels may differ.", "Aligned by the mean electrostatic potential, HSE06's valence-band top lies 0.32 eV below r²SCAN's, and its conduction-band bottom 0.09 eV above r²SCAN's, whose gap is 0.29 eV with the supercell's settings. These values leave out spin–orbit coupling, which narrows the ground state's gap by 0.08 eV. Unless it is said below, a deep level stays put while those edges move, so its depth changes by that edge's shift.", "The level (+1/−1) is where those two charges cross, but the charge 0 may be stable between them, since not every starting structure settled in the search for a distortion that traps its electron. The charge of −1 may not be stable at all, since the state at a charge of 0 may lie lower.", "At a charge of −1, it has 2 Bi at 2.11 to 2.19 Å, where O had 2 Bi at 2.13 to 2.30 Å. At a charge of +1, it has 2 Bi at 2.14 to 2.18 Å, where O had 2 Bi at 2.13 to 2.30 Å.", "Not every starting structure settled in the search for a distortion that traps an electron at a charge of +1, so a lower state at a charge of 0 may have been missed.", "These further numbers aren't settled. A state at a charge of 0 isn't counted, since a carrier might trap itself more deeply. If it is counted, then by r²SCAN's own states, at +1, 0 and −1, (+1/0) lies 0.17 eV inside the conduction band. A carrier in a wide orbital is counted from its band edge there, and moves with it from r²SCAN to HSE06. The energy of so spread a hole depends on the cell. At its one k-point, the perfect crystal's highest filled level lies 0.05 eV below the valence-band top.", "The remaining notes are on the crystal's structure and ground state.", "In r²SCAN, a gap as narrow as this crystal's is often half the real one, or less."]}, "run_times": {"this_property": ["Our DFT code, r²SCAN single point (20 atoms, 36 k-points): 12 s on 4 vCPUs (AMD EPYC).", "Our DFT code, r²SCAN single point (20 atoms, 108 k-points): 12 s on 16 vCPUs (AMD EPYC).", "Our DFT code, HSE06 single point with band energies (20 atoms, 48 k-points, bands at 7 k-points): 5.0 min on 16 vCPUs (AMD EPYC).", "Our DFT code, r²SCAN single point with band energies (20 atoms, 75 k-points, bands at 4 k-points): 9 s on 16 vCPUs (AMD EPYC).", "Our DFT code, r²SCAN DFPT Γ-point phonons, permittivity and Born charges with their ground state (20 atoms, 72 k-points, 384-point k-mesh for the density and further k-points of its own for the field's response): 4.7 min on 16 vCPUs (AMD EPYC).", "pydefect, finite-size charge corrections, 9 runs: 2 s each on 4 vCPUs (Intel Xeon), summing to 18 s.", "Its runs, timed or not, include those on the perfect crystal, and any on an element, but not those behind its hull of competing phases."]}}